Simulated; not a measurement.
{"formula": "Th2SbON", "space_group": "I-4m2", "property": "refractive index and optical absorption", "method": {"name": "r²SCAN with spin–orbit coupling, by independent particles, with the shift that would give HSE06's gap without the coupling, and without excitons, local fields or phonons", "program": "our DFT code", "known_error": "In our tests it missed 15 measured gaps of compounds of Tl, Pb or Bi by 0.4 eV on average, mostly too low, and eight refractive indices were 4% too high."}, "notes": ["Each transition is smeared by 0.1 eV, which limits how well an onset is placed.", "The remaining notes are on the crystal's structure and ground state.", "With spin–orbit coupling a gap in r²SCAN is usually too narrow, so it needn't be nearer the real one than the gap without."], "caution": "Some of these results are doubtful; see the notes after them.", "values": {"refractive_index_at_long_wavelengths": 3.55, "electronic_permittivity": 12.6, "refractive_index_at_589_nm": 3.34, "refractive_index_at_589_nm_by_polarisation": {"across c": 3.19, "along c": 3.69}, "birefringence_at_long_wavelengths": 0.624, "birefringence_at_589_nm": 0.496, "abbe_number": null, "onset_of_direct_absorption_at_1_per_μm_eV": 0.87, "onset_above_band_gap_eV": 0.13, "onset_of_direct_absorption_at_10_per_μm_eV": 1.25, "direct_absorption_at_589_nm_per_μm": 14, "efficiency_of_an_ideal_solar_cell_0.5_μm_thick_by_direct_absorption_percent": 22.6}, "structure": {"cell": {"a": 4.051, "c": 12.916}, "sites": [["Th", "4e", 0, 0, 0.3449], ["Sb", "2a", 0, 0, 0], ["O", "2c", 0, 0.5, 0.25], ["N", "2d", 0, 0.5, 0.75]], "relaxed_in": "r²SCAN", "starting_structure": "a calculated one from the Alexandria database"}, "ground_state": {"method": "r²SCAN", "program": "our DFT code", "energy_above_hull_meV_per_atom": 8, "magnetic_order": "none"}, "repeats": [{"of": "an absorption spectrum with spin–orbit coupling", "report": ["Where the record gives no value, any figure that this repeat has for it isn't a value either.", "Optical spectrum by independent particles, in VASP with r²SCAN and spin–orbit coupling, on the structure that r²SCAN relaxed in our DFT code, without excitons, local fields or phonons. It takes from our DFT code what the highest bands add to ε₁. Our own scripts give it the same shift.", "At our DFT code's k-points, r²SCAN's band gap with the coupling is 0.53 eV and its least direct gap 0.53 eV, against 0.54 and 0.54 eV in our DFT code.", "It gives: band gap, 0.72 eV; excess of the least direct gap over the band gap, 0.02 eV.", "What follows moves so much on a coarser k-mesh that VASP's result doesn't count as converged, and so it is set aside: electronic permittivity by independent particles, 12.62 (12.85 on the coarser); long-wave birefringence by independent particles, 0.578 (0.627 on the coarser).", "In VASP, light of 589 nm lies above the direct gap.", "Above the gap VASP's k-mesh is too coarse for these to count: photon energy at which absorption reaches 1 per μm, 0.98 eV; height of the onset of absorption above the band gap, 0.26 eV; spread of the onset of absorption between polarisations, 0.49 eV; absorption coefficient at 589 nm, 17.19 per μm; limiting solar efficiency of a film 500 nm thick, 20.3%; refractive index at 589 nm, 3.35; birefringence at 589 nm, 0.543.", "The gap in HSE06, which sets the shift, wasn't repeated, and nor was the spectrum above the gap, for which VASP's k-mesh is too coarse."]}], "notes_on_the_results": {"notes": ["Every transition is moved up by 0.21 eV, which without the coupling would make the least direct gap 1.02 eV, as in HSE06. The coupling narrows r²SCAN's least direct gap by 0.26 eV, to 0.54 eV, which the shift makes 0.75 eV. It narrows r²SCAN's band gap by 0.25 eV, and the same change turns the 0.99 eV in HSE06 into 0.74 eV.", "Some polarisation reaches 1 per μm at 0.84 eV, and at 1.44 eV all of them do, a spread of 0.60 eV. By axis, it is first reached at 0.84 eV across c and 1.44 eV along c.", "Up to 8 eV, the mean ε₂, smoothed by 0.1 eV, has peaks of 7.0 at 1.5 eV and 14 at 4.0 eV.", "Light of 589 nm lies above the direct gap, so the index there is the real part of a complex one, which we haven't tested and which can change fast with the wavelength. The mean index rises by 0.3283 from 656 to 486 nm, for an Abbe number of 7.2, which doesn't count, since the crystal absorbs at or near those wavelengths.", "Sunlight (AM1.5G) offers 58.4 mA/cm² above the band gap of 0.74 eV, of which a film 500 nm thick on a mirror, with no reflection at its front, absorbs 53.6. With only the radiative loss of a perfect absorber with that gap, a film's efficiency would be 22.6%.", "Without the coupling, by the same functional and shift, absorption would reach 1 per μm at 1.04 eV, which is 0.05 eV above its band gap of 0.99 eV; the spread between polarisations would be 0.99 eV; at 589 nm the absorption would be 11 per μm and the index 3.34; a film's efficiency would be 29.8%.", "The onsets share the error of HSE06's gap. In our tests on 27 semiconductors to which it gave under 1 eV, HSE06 missed the measured gap by 0.2 eV on average.", "The remaining notes are on the crystal's structure and ground state.", "The crystal lies 8 meV per atom above another structure of this formula, one from our own calculations in space group Cmme.", "Without spin–orbit coupling, a narrow gap in r²SCAN of a compound of Sb, Te, Hg or Tl can be too wide as well as too narrow."]}, "run_times": {"this_property": ["Our DFT code, HSE06 single point with band energies (5 atoms, 147 k-points, bands at 5 k-points): 12 s on 16 vCPUs (AMD EPYC).", "Our DFT code, r²SCAN+SOC single point with band energies (5 atoms, 147 k-points, with a search for the band edges over many further k-points): 23 s on 16 vCPUs (Intel Xeon).", "Our DFT code, r²SCAN+SOC single point with independent-particle optics (5 atoms, 243 k-points, 30,375-point k-mesh for the optics, 140 bands): 9.1 min on 16 vCPUs (Intel Xeon).", "Our DFT code, r²SCAN single point with independent-particle optics (5 atoms, 243 k-points, 30,375-point k-mesh for the optics, 70 bands): 2.3 min on 16 vCPUs (Intel Xeon).", "Our DFT code, r²SCAN single point with independent-particle optics (5 atoms, 288 k-points, 144-point k-mesh for the optics, 70 bands, k·p interpolation between the k-points): 44 s on 4 vCPUs (Intel Xeon).", "Together these used 3.2 vCPU-hours."]}}